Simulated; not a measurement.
{"formula": "FeCoRh", "space_group": "I4mm", "property": "band gap", "method": {"name": "HSE06, without phonons or spin–orbit coupling", "program": "dft", "known_error": "In our tests HSE06 closed several narrow gaps, of up to 0.3 eV, and an optical one of 0.75 eV. A zero can also be false where the real crystal has a lower symmetry."}, "notes": ["The remaining notes are on the crystal's structure and ground state.", "r²SCAN puts the magnetic metals Cr, Fe and Co too low in energy beside many of their compounds, so one that has been made can seem unstable, most of all where that element is among its competing phases.", "r²SCAN can give a metal moments that are too large, or that the real one lacks, and can choose the wrong order."], "caution": "The crystal's structure or ground state is in some doubt; see the notes after the results.", "structure": {"cell": {"a": 2.9, "c": 8.923}, "sites": [["Fe", "2a", 0, 0, 0], ["Co", "2a", 0, 0, 0.3504], ["Rh", "2a", 0, 0, 0.6721]], "relaxed_in": "r²SCAN", "starting_structure": "a calculated one from the Alexandria database"}, "values": {"band_gap_eV": 0.0}, "ground_state": {"method": "r²SCAN", "program": "dft", "energy_above_hull_meV_per_atom": 8, "band_gap_eV": 0.0, "magnetic_order": "ferromagnetic"}, "notes_on_the_results": {"notes": ["Neither spin has a gap at the Fermi level in HSE06.", "The remaining notes are on the crystal's structure and ground state.", "The ground state leaves out spin–orbit coupling, which is strong on Rh, and can change or remove the moments, and with them the order and any gap."]}, "run_times": {"this_property": ["HSE06 single point with band energies (3 atoms, 486 k-points, bands at 9 k-points, spin-polarised): 32 s on 16 vCPUs (Intel Xeon).", "HSE06 single point (3 atoms, 486 k-points, spin-polarised): 16 s on 16 vCPUs (AMD EPYC).", "Together these used 13 vCPU-minutes."]}}